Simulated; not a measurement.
{"formula": "Cu2NiSnSe4", "space_group": "C2", "property": "orbital make-up of the electronic states", "method": {"name": "r²SCAN, with Löwdin's projections of the states", "program": "our DFT code", "known_error": "In our tests on 61 crystals, our DFT code and VASP agreed within 0.05 eV on a centre and 1 point on a share nine times in ten, but another choice of orbitals often changes a share by 10 to 60% of itself, and typically moves a centre by 0.1 eV, or by 0.3 for an early metal's d and 0.7 for a metal's p."}, "notes": ["Our DFT code projects the states on free atoms' orbitals, made orthogonal by Löwdin's method, and our own script averages over energy, so counts and shares are approximate.", "A shell's centre is the mean energy of the middle 80% of its filled states, over all its element's atoms, and its marks are the means around their 10% and 90% points. Its count includes its share of the bonds, so a formally empty shell has one too.", "Energies are from the Fermi level, and states are counted down to −12 eV, or −17 for Sn 5s, Sn 5p and Se 4p. A shell may have gaps between its marks, so its centre is a mean and needn't be a level. Weight in a distant band can pull a mark far out, and the centre too.", "Densities of states are of both spins, and are converged to about 5%, except beside narrow peaks and in dips. Those at the Fermi level are averaged over about 0.1 eV, so beside a steep edge they take in its tail.", "The rest of the states lies in shells that aren't named, such as most elements' outer s, or in no orbital, as between the atoms. Most metals' empty p shells aren't projected on, so their neighbours' counts and shares take in part of that weight.", "These states are calculated without spin–orbit coupling, which would split Se 4p and Sn 5p.", "The remaining notes are on the crystal's structure and ground state.", "Without a U, r²SCAN can turn an insulating sulfide or selenide with moments into a metal, as r²SCAN did GaV₄S₈ in our tests, though most such metals had no gap in HSE06 either.", "r²SCAN can give a metal moments that are too large, or that the real one lacks, and can choose the wrong order."], "structure": {"cell": {"a": 12.477, "b": 5.533, "c": 5.7, "beta": 115.2}, "sites": [["Cu", "4c", 0.2465, 0, 0.2379], ["Ni", "2a", 0, 0.5356, 0], ["Sn", "2b", 0, 0.0153, 0.5], ["Se", "4c", 0.1283, 0.2744, 0.9033], ["Se", "4c", 0.136, 0.7326, 0.3815]], "relaxed_in": "r²SCAN", "starting_structure": "a calculated one from the Alexandria database"}, "values": {"filled_shells": {"Cu 3d": {"electrons_per_atom": 9.7, "centre_eV": -2.3, "lower_mark_eV": -4.0, "upper_mark_eV": -1.1}, "Ni 3d": {"electrons_per_atom": 8.6, "centre_eV": -2.66, "lower_mark_eV": -4.5, "upper_mark_eV": -1.1}, "Sn 5s": {"electrons_per_atom": 1.4, "centre_eV": -8.35, "lower_mark_eV": -14.1, "upper_mark_eV": -4.0}, "Sn 5p": {"electrons_per_atom": 2.0, "centre_eV": null, "lower_mark_eV": null, "upper_mark_eV": -1.7}, "Se 4p": {"electrons_per_atom": 4.7, "centre_eV": -3.9, "lower_mark_eV": -5.9, "upper_mark_eV": -1.0}}, "states_at_the_fermi_level_per_eV_per_atom": 0.11, "mean_states_per_eV_per_atom_in_ranges_from_the_fermi_level": {"−1.5 to 0 eV": 0.69, "−0.3 to 0 eV": 0.1, "0 to 0.3 eV": 0.39, "0 to 1.5 eV": 0.32}, "shares_at_the_fermi_level_percent": {"Ni 3d": 45, "Se 4p": 31, "Cu 3d": 12, "Sn 5p": 4, "Sn 5s": 2, "the rest": 8}, "states_at_the_fermi_level_per_eV_per_atom_of_its_element": {"Cu 3d": 0.052, "Ni 3d": 0.39, "Sn 5s": 0.014, "Sn 5p": 0.032, "Se 4p": 0.067}}, "ground_state": {"method": "r²SCAN", "program": "our DFT code", "energy_above_hull_meV_per_atom": 24, "magnetic_order": "antiferromagnetic"}, "notes_on_the_results": {"notes": ["Part of Sn 5p lies far down, among the s bands, which pull its lower mark down to −14.0 eV, and can pull its centre too, which comes out at −5.64 eV, so neither is given as a value.", "Within 1.5 eV of the Fermi level the density of states, per eV and atom and averaged over about 0.1 eV, is highest (1.30) at the lower end of that range. Within 1.5 eV of the Fermi level it is lowest (0.091) at −0.10 eV.", "The remaining notes are on the crystal's structure and ground state.", "The crystal's relaxation began in space group I-42m with 8 atoms in the primitive cell, and didn't keep that symmetry."]}, "run_times": {"this_property": ["Our DFT code, r²SCAN single point with density of states (16 atoms, 7×7×7 k-mesh, 13×13×13 k-mesh for the density of states, spin-polarised): 13 min on 16 vCPUs (AMD EPYC)."]}}